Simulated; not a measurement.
{"formula": "CaSnSiO5", "space_group": "C2/c", "property": "relaxed structure and ground state", "method": {"name": "vdW-DF3-opt2", "program": "VASP 6.6.1", "in_general": "The crystal is relaxed with density functional theory in VASP, a plane-wave PAW code, using vdW-DF3-opt2, a nonlocal van der Waals functional, with spin. DFT starts from a learned potential's guess (PET-MAD or PET-OMat) where that lies near the starting structure, and from the starting structure too where the guess goes far. A few collinear magnetic orders are tried wherever a moment survives, and the relaxation keeps the starting symmetry unless such an order lowers it. All this is at 0 K, for perfectly ordered crystals, without zero-point energy, spin–orbit coupling or a Hubbard U. VASP gives the energies, forces and stresses, and our own optimiser moves the atoms and the cell, with the stress corrected for the finite cutoff."}, "structure": {"cell": {"a": 6.69, "b": 8.95, "c": 7.162, "beta": 113.31}, "sites": [["Ca", "4e", 0, 0.3386, 0.25], ["Sn", "4a", 0, 0, 0], ["Si", "4e", 0, 0.6816, 0.25], ["O", "4e", 0, 0.0907, 0.25], ["O", "8f", 0.1133, 0.2128, 0.6294], ["O", "8f", 0.1731, 0.4334, 0.9164]], "relaxed_in": "vdW-DF3-opt2", "starting_structure": "a measured one from the Crystallography Open Database", "before_relaxation": {"space_group": "C2/c", "cell": {"a": 6.668, "b": 8.89, "c": 7.152, "beta": 113.36}, "sites": [["Ca", "4e", 0, 0.3372, 0.25], ["Sn", "4a", 0, 0, 0], ["Si", "4e", 0, 0.6815, 0.25], ["O", "4e", 0, 0.087, 0.25], ["O", "8f", 0.112, 0.2116, 0.63], ["O", "8f", 0.176, 0.4321, 0.9147]]}}, "values": {"volume_Å3_per_atom": 12.31, "density_g_per_cm3": 4.5, "formation_energy_eV_per_atom": -2.686, "band_gap_eV": 3.42, "least_direct_gap_eV": 3.45, "magnetic_order": "none"}, "measured": ["Measured at an unlisted temperature: a = 6.668 Å, b = 8.890 Å, c = 7.152 Å and β = 113.36° (Rath et al., American Mineralogist 88, 293, 2003; COD 9002892). The relaxed volume is 1.2% larger. In the measured cell, the relaxed fractional coordinates put every atom within 0.04 Å of its measured place."], "notes_on_the_results": {"notes": ["Relaxed CaSnSiO₅: space group C2/c, 16 atoms in the primitive cell, 12.31 Å³ per atom, 4.50 g/cm³", "Neighbours: Ca has 9 O (5 at 2.22 to 2.43, 2 at 2.76 and 2 at 3.16 Å) and 1 Si at 3.07 Å [4 more O at 3.77 to 3.86 Å]. Sn has 6 O (2 at 1.97, 2 at 2.11 and 2 at 2.12 Å) [SnO₆ octahedron, angles 84 to 96°]. Si has 4 O at 1.65 Å [SiO₄ tetrahedron, angles 103 to 113°]. O1 has 2 Sn at 1.97 Å (131° apart) and 1 Ca at 2.22 Å. O2 has 1 Si at 1.65 Å, 1 Sn at 2.12 Å (Si–O–Sn 126°) and 2 Ca at 2.43 and 2.76 Å. O3 has 1 Si at 1.65 Å, 1 Sn at 2.11 Å (Si–O–Sn 137°) and 2 Ca at 2.41 and 3.16 Å. The shortest Sn–Si distance is 3.37 Å, Ca–Sn 3.43 Å and Sn–Sn 3.58 Å.", "Formation energy: −2.686 eV per atom, from fcc Ca (space group Fm-3m), white Sn (space group I4_1/amd; vdW-DF3-opt2 puts this form 13 meV per atom lower than grey Sn), Si (space group Fd-3m) and O₂ molecules.", "Magnetism: no moments survive from a start with parallel spins.", "Band gap (vdW-DF3-opt2): 3.42 eV, indirect, from the zone-boundary point k = (0.5, 0.5, 0) to Γ. The least direct gap is 3.45 eV, at Γ. Here k is in the reciprocal axes of the conventional cell."]}, "run_times": {"this_calculation": ["VASP, vdW-DF3-opt2 single point, 2 runs (16 atoms): 42 s (24 k-points, spin-polarised, light settings) and 89 s (96 k-points) on 32 vCPUs.", "The learned potential PET-OMat, finite-difference Hessian to precondition DFT's relaxation (16 atoms): 13 s on 4 vCPUs (AMD EPYC).", "VASP, vdW-DF3-opt2 relaxation (16 atoms, 24 k-points, 3 steps): 74 s on 32 vCPUs (Intel Xeon).", "VASP, vdW-DF3-opt2 single point with band energies (16 atoms, 48 k-points, bands at 121 k-points): 3.2 min on 32 vCPUs (AMD EPYC).", "Together these used 3.6 vCPU-hours."]}}